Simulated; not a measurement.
{"formula": "La3YO6", "space_group": "Ia-3", "property": "thermal expansion", "method": {"name": "the quasi-harmonic approximation to first order (Grüneisen's relation), by finite displacements in r²SCAN", "program": "The DFT code for the forces and stresses, with our own scripts for the phonons and their sums", "known_error": "In our test of r²SCAN on 31 insulators without moments, mostly simple and all bonded in three dimensions, the mean coefficient near 300 K was typically 9% from the measured one, and nine in ten were within 20%."}, "notes": ["The phonons are frozen waves at one special wavevector, in a supercell of 80 atoms, with the crystal pulled and pushed by up to 0.8%.", "The modes and the stiffness are kept as at 0 K, so above 300 K a real crystal's coefficient usually rises further than these do.", "The full quasi-harmonic approximation, which lets the crystal soften as it swells and here, as a simplification, takes each frequency as a straight line in the strain, tends to overshoot in insulators.", "The middle third of the modes may mix unlike ones, so its mean frequency may be that of none of them.", "In our test, a finer set of wavevectors typically moved the Grüneisen parameter of a group of modes by under 0.1, but by up to 0.4, and its mean frequency by up to 6%.", "The listed modes are at the volume of 0 K, and their Grüneisen parameters are for pressure from all sides. A single mode's is less sure than a group's, above all at a low frequency.", "Left out are defects, melting and other changes of phase, and any anharmonicity beyond the modes' shift with strain.", "A mean coefficient is over the directions, and at one temperature unless a range is named. The bulk moduli are Reuss's bound. Those at 0 and 300 K are the static lattice's at those temperatures' volumes, so they have only the softening that comes from swelling. The modes are grouped by frequency, and their Grüneisen parameters are weighted by heat capacity. Those, the thermal pressures and any compliances are at the volume of 0 K with zero-point motion, and the mean coefficient is the thermal pressure over three times the modulus there.", "The remaining notes are on the crystal's structure and ground state.", "The gap in r²SCAN is typically 20 to 30% too narrow, by our tests."], "structure": {"cell": {"a": 11.192}, "sites": [["La", "24d", 0.2815, 0, 0.25], ["Y", "8a", 0, 0, 0], ["O", "48e", 0.0954, 0.1343, 0.6266]], "relaxed_in": "r²SCAN", "starting_structure": "an ordered model of a disordered alloy, made by putting other elements into a structure from the Materials Project or the Crystallography Open Database and relaxing it with the learned potential PET-OMat"}, "values": {"mean_linear_expansion_at_300_K_1e-6_per_K": 7.5, "mean_linear_expansion_by_temperature_1e-6_per_K": {"100 K": 3.1, "200 K": 6.3, "300 K": 7.5, "400 K": 8.0, "500 K": 8.3, "700 K": 8.6, "1000 K": 8.7, "1300 K": 8.8}, "mean_linear_expansion_from_300_to_1000_K_1e-6_per_K": 8.4, "fully_quasi_harmonic_expansion_at_300_K_1e-6_per_K": 7.8, "mean_gruneisen_parameter_at_300_K": 1.34, "mean_frequency_by_third_of_the_modes_cm-1": {"lowest": 124, "middle": 259, "highest": 415}, "gruneisen_parameter_by_third_of_the_modes": {"lowest": 0.9, "middle": 1.9, "highest": 1.3}, "part_of_mean_expansion_by_third_of_the_modes_1e-6_per_K": {"lowest": 1.8, "middle": 3.6, "highest": 2.1}, "thermal_pressure_at_300_K_MPa_per_K": 2.7, "zero_point_swelling_percent_of_volume": 0.54, "volume_at_300_K_Å3_per_atom": 17.68, "density_at_300_K_g_per_cm3": 5.65, "static_bulk_modulus_GPa": 123, "bulk_modulus_at_0_K_GPa": 120, "bulk_modulus_at_300_K_GPa": 118, "heat_capacity_at_constant_pressure_at_300_K_J_per_K_mol_atoms": 21.6, "specific_heat_at_300_K_J_per_g_K": 0.359, "calculated_wavevectors": [{"at": "H", "modes_as_cm-1_and_gruneisen_parameter": [[68, -0.5], [68, -0.5], [72, -0.5], [72, -0.5], [72, -0.5], [87, 0.9], [87, 0.9], [89, 0.9], [91, 0.7], [91, 0.7], [91, 0.7], [91, 1.2], [100, -0.6], [100, -0.6], [100, -0.6], [103, 0.9], [103, 0.9], [103, 0.9], [112, 0.5], [112, 0.5], [129, 1.5], [129, 1.5], [129, 1.5], [143, 1.7], [143, 1.7], [143, 1.7], [146, 1.1], [146, 1.1], [146, 1.1], [150, 0.9], [150, 2.3], [158, 1.8], [158, 1.8], [158, 1.8], [181, 0.94], [181, 0.94], [181, 0.94], [192, 1.9], [192, 1.9], [192, 1.9], [196, 1.03], [196, 1.03], [209, 1.95], [209, 1.95], [215, 2.74], [215, 2.74], [215, 2.74], [215, 2.02], [231, 2.59], [231, 2.59], [236, 2.41], [236, 2.41], [236, 2.41], [246, 1.09], [250, 2.09], [250, 2.09], [250, 2.09], [263, 1.4], [263, 1.4], [267, 1.5], [267, 1.5], [267, 1.5], [272, 1.54], [272, 1.54], [272, 1.54], [278, 2.24], [278, 2.24], [282, 2.13], [282, 2.13], [282, 2.13], [289, 1.97], [289, 1.97], [289, 1.97], [291, 1.09], [291, 1.09], [297, 1.54], [297, 1.54], [297, 1.54], [305, 1.37], [314, 2.05], [314, 2.05], [314, 2.05], [317, 1.93], [324, 1.43], [324, 1.43], [324, 1.43], [332, 0.7], [333, 1.33], [333, 1.33], [333, 1.33], [334, 1.65], [365, 0.61], [365, 0.61], [365, 0.61], [370, 1.81], [370, 1.81], [376, 1.42], [376, 1.42], [376, 1.42], [384, 1.54], [384, 1.54], [384, 1.54], [393, 1.63], [393, 1.63], [470, 0.93], [470, 0.93], [470, 0.93], [496, 1.34], [502, 1.18], [502, 1.18], [502, 1.18], [503, 1.22], [503, 1.22], [503, 1.22], [525, 1.06], [525, 1.06], [525, 1.06], [543, 1.35], [543, 1.35], [543, 1.35]]}]}, "ground_state": {"method": "r²SCAN", "program": "dft", "energy_above_hull_meV_per_atom": 23, "magnetic_order": "none"}, "notes_on_the_results": {"notes": ["The wavevectors were chosen by the learned potentials PET-MAD and PET-OMat, which give 7.7 and 9.0 × 10⁻⁶/K for the mean coefficient, on structures that the potentials relaxed and DFT didn't. In our tests on smaller cells such a set typically missed a denser one's mean coefficient by 1%, and one time in ten by 4%.", "Modes with a negative Grüneisen parameter cancel 3% of what the rest adds to the mean coefficient.", "In DFT the crystal has no imaginary mode at the wavevectors that were calculated for these numbers, near the volume that zero-point motion gives it. It is stable throughout the zone in the learned potentials PET-MAD and PET-OMat, on structures that the potentials relaxed and DFT didn't.", "A separate calculation of its harmonic spectrum, by frozen waves, found no imaginary mode at its own wavevectors.", "The remaining notes are on the crystal's structure and ground state.", "Another structure of this formula, one built by analogy in space group R-3, lies 20 meV per atom below the crystal."]}, "run_times": {"this_property": ["The learned potential PET-MAD, relaxation, and quasi-harmonic phonons in supercells (40-atom unit cell): 2.6 min on 16 vCPUs (Intel Xeon).", "The learned potential PET-OMat, relaxation, and quasi-harmonic phonons in supercells (40-atom unit cell): 85 s on 16 vCPUs (Intel Xeon).", "r²SCAN single point, 14 runs (40 atoms, 32 k-points): 30 to 41 s each on 4 vCPUs (AMD EPYC), summing to 8.7 min.", "r²SCAN single point, 12 runs (80 atoms, 16 k-points): 64 to 85 s each on 16 vCPUs (AMD EPYC), summing to 15 min.", "Together these used 5.6 vCPU-hours."]}}